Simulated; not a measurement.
{"formula": "TiNiB4", "space_group": "P6/mmm", "property": "Bader charges", "method": {"name": "r²SCAN, with Bader's analysis of the density", "program": "our DFT code", "known_error": "In our tests on over 100 crystals, our DFT code's and VASP's mean charges of an element differed by 0.01 e in the median, and by about 0.3 e at most, in perchlorates, where our DFT code's match a calculation with all the electrons."}, "notes": ["A Bader charge is not an oxidation state: in a salt it's usually smaller, and in an alloy it also counts how the atoms share the space.", "Our own script averages the atoms' charges, and gives any maximum of the density on a bond between two like atoms of a non-metal or metalloid to those atoms.", "Electrons between the atoms, as in an electride, count as an atom's unless the density has a maximum there."], "structure": {"cell": {"a": 3.039, "c": 5.961}, "sites": [["Ti", "1a", 0, 0, 0], ["Ni", "1b", 0, 0, 0.5], ["B", "4h", "1/3", "2/3", 0.2596]], "relaxed_in": "r²SCAN", "starting_structure": "a calculated one from the Open Quantum Materials Database"}, "values": {"mean_charges_e": {"Ti": 1.56, "Ni": 0.44, "B": -0.5}, "mean_basin_volumes_Å3": {"Ti": 8.0, "Ni": 8.8, "B": 7.7}}, "ground_state": {"method": "r²SCAN", "program": "our DFT code", "energy_above_hull_meV_per_atom": 107, "magnetic_order": "none"}, "run_times": {"this_property": ["Our DFT code, r²SCAN single point with Bader charges (6 atoms, 2,304 k-points): 10 s on 4 vCPUs (AMD EPYC)."]}}